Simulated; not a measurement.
{"step": "SiFI3* → SiI3* + F*", "face": "NiSi₂(111)", "about": "Part of a network of reactions for the thermal atomic layer deposition of NiSi2 on itself. In rev-vdW-DF2 it had the lowest surface energy of 18 endings of 9 low-index faces that aren't polar, each in its smallest cell, at chemical potentials midway between those of the film's equilibria with its two neighbouring solids. In rev-vdW-DF2's tests of this slab with Cl, CO and an adatom, a finer k-mesh than the energies' moved an energy of adsorption by up to 0.02 eV (2.5%), a wider cell (where the site was the same) by 0.009 eV (1.1%), and more held layers by 0.01 eV (1.2%), where the percentages are of those energies' mean size.", "method": "Plane-wave PAW DFT in our DFT code. rev-vdW-DF2 made the structures and vibrations, from starts that learned potentials proposed, and r²SCAN+rVV10, optB88-vdW and RPBE are single points on those structures. optB88-vdW is close kin to rev-vdW-DF2, so their agreement shows little, and RPBE has no dispersion, so it binds large fragments too weakly. A star marks what is adsorbed. Each fragment is alone in its cell on a clean face, where a film that grows is crowded and rough. Energies are electronic, with no zero-point energy unless they say so. The slab is Ni36Si72, with its lowest 54 atoms held, in a cell of 1.15 nm² by 30 Å, with a dipole correction. Its k-mesh is 2×2 shifted for structures and 3×3 shifted for energies, which are extrapolated from a Gaussian smearing of 0.2 eV. Each energy had a search for lower electronic states. rev-vdW-DF2's also tested for a magnet, and the other methods have spin only where it found one. Wavenumbers are with the slab held still, so by the reduced mass the stretch of a bond to one of its atoms is too low, by up to about half where that atom is much the lighter. Reactants and products are each at their lowest found, and apart, from runs that aren't among those timed here. For a metal complex that any cycle doses, a whole silane, H2, O2, O3 and N2O, that is only among the forms in which it lands from the gas. Free molecules and solids were relaxed in rev-vdW-DF2 too, in cells and meshes of their own, and each method has one cutoff for them and the slab. Atoms count as bonded within 1.22 times the sum of their covalent radii plus 0.1 Å, and hollows of different stacking aren't told apart.", "search": "The learned potential PET-MAD began 36 scans and 80 guesses with the bonds half made, and refined the lowest. Another learned potential climbed from 32 copies of the lowest tops. DFT tried 2 of the lowest paths, and a lower one may exist. Moves between sites and conformers are taken to be faster than the step. One calculator jumped between all these structures, which is the likely cause of any warning on its trajectory's energy.", "known_errors": ["Against 15 barriers of small molecules on Ru, Rh, Ir and NiAl, derived from measurements (three are those of functionals that match molecular beams, one of them RPBE), the mean absolute error was 0.41 eV (46% of the mean size) in rev-vdW-DF2, 0.50 (55%) in r²SCAN+rVV10, 0.35 (39%) in optB88-vdW and 0.16 (18%) in RPBE. On average rev-vdW-DF2 put the 7 from the gas 0.56 eV (77%) too low, the 5 splittings on the surface 0.29 eV (31%) too low and the 3 recombinations 0.28 eV (22%) too high. In rev-vdW-DF2, 29 differences between them of over 0.2 eV (0.87 on average) were 58% off, and 86% had the right sign. So rev-vdW-DF2 missed our pass mark (0.2 eV and 25%, with differences under 50% off and 85% right in sign). RPBE met it. Trends between faces are barely tested. No measured case had a halogen, a precursor or a large ligand, or was on Mo or a silicide.", "A random 162 steps were searched again on PET-MAD alone, about three times as hard and from another seed. In rev-vdW-DF2 its top was over 0.1 eV lower (about 14% of a typical barrier) in 24, and that much higher in 11. Only 10 of the lower ones were converged saddles that lead to the products, and those were at most 0.5 eV lower.", "As a test of the program alone, VASP made r²SCAN+rVV10 single points on the same structures for 1099 steps of smaller fragments without spin. Its barriers differed from our DFT code's by a mean 0.004 eV (0.6% of their mean size), and by at most 0.03."], "outcome": "On the lowest proposed path DFT couldn't converge this step's saddle, so the barrier is only an estimate, which may be too high or too low. The top is no stationary point: DFT relaxed it with its reacting coordinates held where PET-MAD's path was highest, and with springs on any other bond within the adsorbate that was about to part. Its distances from the slab were held too, as a first relaxation slid away from that point or was otherwise unsound. ", "reaction_energy_eV": {"rev-vdW-DF2": -1.08, "r²SCAN+rVV10": -1.18, "optB88-vdW": -1.07, "RPBE": -0.98, "range": "0.20 eV, 19% of their mean size (0.11 eV without RPBE)", "signs": "agree"}, "in_rev-vdW-DF2": {"apart": {"SiFI3*": "no bond to the slab", "F*": "F to 1 Si", "SiI3*": "Si to 1 Si"}, "at_the_top": {"bonds_to_the_slab_Å": {"Si2–Si(s)": [2.47]}, "own_bonds_Å": {"F1–Si2": 1.68, "Si2–I3": 2.55, "Si2–I4": 2.63, "Si2–I5": 2.64}, "bader_charge_e": -0.4, "bader_charges_e": {"F1": -0.88, "Si2": 1.56, "I3": -0.4, "I4": -0.34, "I5": -0.34}, "work_function_eV": {"clean": 4.74, "with_it": 5.54}, "largest_move_of_a_slab_atom_Å": 0.13, "wavenumbers_cm-1": "21i 3 14 26 45 55 71 78 94 104 172 254 294 350 654", "structure_Å": "F1 0.00 0.00 2.14; Si2 -1.41 0.79 2.58; I3 -0.80 0.47 5.03; I4 -3.75 -0.39 2.84; I5 -1.65 3.40 2.84; Si(s) -1.66 0.93 0.13"}}, "notes": ["SiFI3* is taken as it lands from the gas, with no full bond from its Si to the slab. A form with one may be much lower, and may be the one in which it lands on another face.", "In RPBE the reactant lies above the free molecule at this structure, so that method's rates here mean little."], "run_times": ["a search for a fragment's poses with the learned potential PET-MAD (113 atoms): 626 s on 16 vCPUs (AMD EPYC).", "a search for a step's saddles with the learned potential PET-MAD (113 atoms): 5,240 s on 16 vCPUs (AMD EPYC).", "rev-vdW-DF2 search for a saddle and its ends in our DFT code, with the learned potential PET-MAD choosing the steps (113 atoms): 6,447 s on 16 vCPUs (AMD EPYC).", "rev-vdW-DF2 relaxation of a slab in our DFT code (108 atoms): 33 s on 16 vCPUs (AMD EPYC).", "rev-vdW-DF2 single point on a slab in our DFT code, with a search for lower electronic states, 3 runs (108 to 113 atoms): 26 to 488 s each on 16 vCPUs (AMD EPYC, Intel Xeon).", "r²SCAN+rVV10 single point on a slab in our DFT code, with a search for lower electronic states, 2 runs (108 to 113 atoms): 154 to 211 s each on 16 vCPUs (AMD EPYC).", "optB88-vdW single point on a slab in our DFT code, with a search for lower electronic states, 2 runs (108 to 113 atoms): 47 to 76 s each on 16 vCPUs (AMD EPYC, Intel Xeon).", "RPBE single point on a slab in our DFT code, with a search for lower electronic states, 2 runs (108 to 113 atoms): 34 to 48 s each on 16 vCPUs (AMD EPYC).", "searches for saddles and their ends with a learned potential, and not DFT (113 atoms): 13 s on one shared H100.", "rev-vdW-DF2 relaxation of a held top in our DFT code, with the learned potential PET-MAD choosing the steps (113 atoms): 67 s on 16 vCPUs (AMD EPYC).", "rev-vdW-DF2 force constants of an adsorbate by finite differences in our DFT code (113 atoms): 1,805 s on 16 vCPUs (Intel Xeon)."]}